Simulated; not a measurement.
{"formula": "MgZn10Ga2", "space_group": "Fmmm", "property": "optical response and colour of a metal", "method": {"name": "r²SCAN", "program": "dft", "known_error": "In our tests on 21 metals, its reflectance near 633 nm missed the measured one by 4 percentage points in the median, but by 19 to 28 in copper, TiN and AuAl₂, and in an earlier test by 38 in VN."}, "notes": ["The spectrum is that of independent particles, without local fields or spin–orbit coupling. The free electrons' damping isn't calculated, but taken as 0.1 eV. The transitions between bands are smeared by 0.1 eV, and their lifetimes, which would smooth peaks and dips, are left out.", "A reflectance is a flat surface's at normal incidence, and the colour is that of its mirror reflection in daylight. They and ε are means over polarisations. The film is free-standing and has that mean ε, and the sunlight is AM1.5G. The sphere is far smaller than the wavelength, and a value for a range is a mean over photon energy.", "The lowest plasmon is taken as the first energy at which ε₁ rises through zero with an ε₂ under 2, or under 5 if that zero is sharp. The strongest peak of energy loss can lie far higher. Over 8 eV ε₁ often grazes zero, so the plasmon can be many eV wide, and another zero could have counted. Its energy hasn't been tested against measurement."], "structure": {"cell": {"a": 5.325, "b": 12.229, "c": 12.444}, "sites": [["Mg", "4a", 0, 0, 0], ["Zn", "8e", 0.25, 0.25, 0], ["Zn", "16m", 0, 0.1102, 0.3926], ["Zn", "16m", 0, 0.1788, 0.1743], ["Ga", "8d", 0.25, 0, 0.25]], "relaxed_in": "r²SCAN", "starting_structure": "a calculated one from the Alexandria database"}, "values": {"unscreened_plasma_energy_of_free_electrons_eV": 6.8, "least_unscreened_plasma_energy_over_polarisations_eV": 6.09, "polarisation_of_plasmon_and_onset": "along a", "lowest_plasmon_eV": 12.42, "interband_onset_eV": null, "reflectance_percent": {"450 nm": 84, "550 nm": 84, "633 nm": 85, "650 nm": 85}, "permittivity_at_633_nm": {"ε1": -40, "ε2": 28}, "interband_ε2": {"0.5 eV": 189, "0.75 eV": 156, "1 eV": 114, "1.25 eV": 69, "1.5 eV": 50, "2 eV": 26, "3 eV": 9.4, "5 eV": 1.9}, "plasmonic_quality_−ε1/ε2_at_633_nm": 1.4, "colour_CIELAB": {"L*": 94, "a*": 0, "b*": 0, "C*": 0}, "sunlight_absorbed_by_an_opaque_piece_percent": 15, "daylight_through_a_10_nm_film_percent": 11, "width_of_hyperbolic_range_eV": 0.0, "absorption_of_a_small_sphere_in_water_um2_per_um3": {"400 to 700 nm": 5.0, "700 to 1350 nm": 1.3}, "mean_interband_ε2_from_800_to_2500_nm": 112}, "ground_state": {"method": "r²SCAN", "program": "dft", "energy_above_hull_meV_per_atom": 90, "magnetic_order": "none"}, "notes_on_the_results": {"notes": ["The free electrons' plasma energy is 6.80 eV (8.0 along a, 6.2 along b and 6.1 along c). The plasmon is given for light polarised along a, where the crystal conducts best. With the transitions between bands, the lowest plasmon lies at 12.42 eV, where that polarisation's ε₁ rises through zero and ε₂, with the free electrons' part, is 0.55.", "For light polarised along a, the ε₂ of the transitions between bands is already over 1 at 0.3 eV, the lowest energy that is looked at, so no onset is given. A clear window, in which it stays under 1 just above the plasmon, is looked for only where the plasmon lies under 5 eV.", "At 633 nm, depending on the polarisation, it reflects 89% along a, 81% along b and 84% along c, a contrast of 8 points.", "The absorption of a small sphere of it in water has no strong, clear peak between 0.5 and 5 eV, but rises to 60 μm² per μm³ by 5 eV. The sphere's plasmon needs ε₁ near −3.5 and a small ε₂."]}, "run_times": {"this_property": ["r²SCAN single point with independent-particle optics (13 atoms, 375 k-points, 143 bands, k·p interpolation between the k-points): 2.3 min on 4 vCPUs (AMD EPYC)."]}}